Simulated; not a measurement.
{"film": "Rh", "face": "Rh(111)", "precursor": "Rh(hfac)(CO)2", "co_reactants": ["(CH3)2NNH2"], "abbreviations": {"Hhfac": "hexafluoroacetylacetone (enol), C5H2O2F6", "hfac": "hexafluoroacetylacetonate, C5HO2F6"}, "about": "A calculated cycle of thermal atomic layer deposition (ALD), in growth on one face of the film itself, so it says nothing of nucleation on another material. Its values are calculated, and use a measurement only where they say so. The precursor and the process may never have been tried, and volatility wasn't calculated. * marks an adsorbed species, (g) a gas and (s) a solid. Formulas show which atoms are joined, and no multiple bonds.", "caveat": "In rev-vdW-DF2's tests of this slab with Cl, CO and an adatom, a finer k-mesh than the energies' moved an energy of adsorption by up to 0.01 eV (0.6%), a wider cell (where the site was the same) by 0.04 eV (2.1%), and more held layers by 0.06 eV (3.0%), where the percentages are of those energies' mean size. The clean slab has no moment in rev-vdW-DF2, but r²SCAN+rVV10 has a magnetic state that is 3 meV an atom lower, which isn't used.", "series": ["Thermal ALD on Rh(111) with (CH3)2NNH2, in which the metal's precursor changes", "Thermal ALD on Rh(111) from Rh(hfac)(CO)2, in which the co-reactant changes", "Thermal ALD from Rh(hfac)(CO)2 and (CH3)2NNH2, in which the film or its face changes"], "conditions": "Rh(hfac)(CO)2 at 10 Pa for 2 s, then (CH3)2NNH2 at 100 Pa for 10 s, each followed by 5 s in vacuum.", "method": {"slab": "The slab was cut from the crystal at rev-vdW-DF2's lattice (a = 3.811 Å), and is 6.6 Å thick, with its lowest 50% of atoms held.", "dft": "Plane-wave PAW DFT in our DFT code. Each adsorbed fragment and each step was calculated alone on a slab about 11 to 14 Å wide. Learned potentials proposed poses and paths, and rev-vdW-DF2 gave the structures and the adsorbates' harmonic vibrations. r²SCAN+rVV10, optB88-vdW and RPBE are single points on those. optB88-vdW is close kin to rev-vdW-DF2, so their agreement shows little. RPBE has no dispersion, and can leave a molecule unbound on those structures, which acts as a false barrier to its landing, so its kinetics means little for bulky precursors.", "network": "The steps were listed by rule: the loss of each ligand, the scissions of small fragments, chosen transfers of H and of ligands, and the ways to volatile products. A step outside that list may be faster. A metal complex or silane that any of our cycles doses is taken only in the pose in which it lands, even where a step makes it on the face. Some have a form that is lower by 0.2 to about 2 eV, so such a step can be far too slow. A larger ligand breaks down only by the one or two routes that a rough search with the learned potential PET-MAD found easiest, and takes H in one order. That choice matters: for one Ru precursor, adding other cycles' carbon fragments cut the growth 7 to 600 times, and the precursor's own deposition thousands of times.", "rates": "Harmonic transition-state theory, on the adsorbates' own modes less a saddle's lowest, with those under 50 cm⁻¹ raised to that, and ideal gases with their full entropy. There's no tunnelling, and equivalent paths count once. Diffusion and a molecule's landing in its adsorbed state are assumed to have no barrier. An atom joins or leaves a solid, with no barrier, as a bare adatom. On a flat face a lone one usually lies well above the solid, so the last ligand may leave more easily at a real step or island. A metal atom can also do so with one of the face's O, as at a kink, and in a further run with one halogen. Either can give etching, which may or may not be real. Where DFT's layers of a compound film's own elements, or of Al or Zn, gather into islands, atoms also pass straight between those and the solids, which can speed etching as well as growth, though a step's values are a lone adatom's. Other atoms first have to leave theirs.", "simulation": "Our own mean-field rate equations, with 15 sites a nm² and nothing fitted to measurements, ran from the clean face for up to 100 cycles. Residues can go on building up for thousands, so even a growth that isn't marked as still changing may later fall, or stop. By-products never return, one with a metal, Si or B but no C or H leaves no faster than its vapour pressure in that functional allows (where it isn't also a reactant, and the calculated solids and 100 Pa of O2 can make it up; RPBE's is often many powers of ten above the others', and can give false etching), and the face keeps its structure. In a cycle, residues stay on top and block the face, and a solid that their chemical potentials favour is only noted. The precursor was also run by itself, on the steps that all its cycles on this face share, and once more with its metal's carbides, nitrides, oxides and phosphides free to grow and one atomic layer of the film within reach. Any carbon of its own can also become graphite, with no barrier, in a third such run, and in no other. In those three its own O, and its N except on a nitride, are crowded as its other fragments are. No other solid has a surface of its own, so the model can miss the growth of an oxide that ends a real window. The cycles ended sooner only where they repeated exactly, or were very slow to integrate. Any others are marked as still changing if their deposit varied by over 5% plus 0.005 atoms a nm² in the last 30, unless they swing. A swing's mean can depend on the time steps. Bare foreign adatoms that are under 1e-20 a site name no solid, unless the face also holds islands of them, or bare carbon chains.", "crowding": "A fragment's binding weakens as in DFT's layers of it, or of one with the same two or more atoms other than H, and steeply beyond the densest, which a small cell can make too sharp for a large ligand. Any other, and NH3, is raised by the layer's spreading pressure times its van der Waals footprint, and if it's volatile by at most its binding. Any attraction in DFT's layers is left out, unless single atoms gather into islands. A gas with a calculated vapour pressure counts as volatile above 1e-4 Pa, a sharp switch that can itself start or stop the growth. Only this cycle's own layers lend their curves, so another cycle on this face may crowd the same fragment differently. A molecule that may lie on top of the layer takes almost no room, so one that evaporates slowly can pile up past a layer. A metal complex's saddle is raised as its reactants are, and any other by the mean of its two sides. There are no hydrogen bonds between unlike species, so NH3 and H2O are hindered too much. In 5678 of our rev-vdW-DF2 calculations of a fragment or a saddle in a layer of another, made after this rule was chosen, the mean rise was 0.52 eV, and 0.80 eV by this rule, whose mean error was 0.50 eV (77% of the rises' mean size). 40% of those layers were of O, CO, Cl or F, and 75% on pure metals. A full layer can jam, since a step's products need their whole size in it, which can give a false lack of growth. Growth can be very sensitive to those sizes: making one residue 7% smaller cut one cycle's a hundredfold, and giving fragments that differ only in H their own sizes, in place of one, moved some onsets by over 200 K, in several functionals alike. The model also assumes that H crowds only H, that bare metal atoms crowd only each other, that a co-reactant's own O, N, halogen, Si, B, Al or Zn species crowd only each other (but for O beside a halide or oxide precursor), and that all the rest crowd each other. In DFT's layers those groups do crowd each other. The assumption stands in for a real layer's defects and for reactions on top of it, so the groups' amounts can add up to more than a real face holds. One further run has a single group. Where a layer was calculated in two cells, and its lone fragment binds more strongly in the wider one than in the narrower, that gain is left out, as is any smaller repulsion."}, "checks_against_measurements": ["This model missed our pass mark against published processes (70% of each outcome right, and temperatures within 50 K, better than guessing their median and 75% in order). So did an earlier version, whose cases guided its changes. It ran at its own doses, on flat faces, and is fitted to no case, but wasn't built blind to any. Growth counted, self-limited or not, at any temperature that the paper tried, unless one foreign solid stayed favoured. The figures are rev-vdW-DF2's. Its new cases are too few for a pass. Of 6 processes that grew the metal, it grew it in 3, but all of those are just old cases with one more dose. In 6 that grew an oxide or a nitride, it grew no metal, but nothing else either. For 7 precursors, its temperatures of decomposition were a mean 219 K from the published ones (42% of the absolute temperature; +162 K with its sign), or 120 K (23%; +40 K) if their carbon can become graphite, against 85 K for guessing their median. Many of the published ones are only upper bounds, and one is disputed. On the old cases, which are no test of the changes, it grew the metal in 19 of the 24 that did (RPBE in 4, and rev-vdW-DF2 in 2 if every adsorbate crowds every other), and wrongly in 3 of the 11 that didn't. It was off by 78 K (16%; +58 K) in 18 lowest reported temperatures of growth, against 47 K for guessing, and by 267 K (50%; +255 K) in 8 of decomposition, or 126 K (24%; +37 K) with graphite, against 86 K. Temperatures outside 50 to 650 °C count as those ends, and without graphite 9 of the 15 precursors didn't decompose below 650 °C. Most of the processes that grew the metal burn the ligands of Ru, Rh or Ir, and none confirms the model's growth from a chloride, or of a silicide or an aluminide.", "Against the tabulated enthalpies of 26 whole reactions of 12 precursors (halides, carbonyls and RuO₄), for each molecule of precursor, the mean absolute error was 1.57 eV (47% of the mean size) in rev-vdW-DF2, 1.59 (47%) in r²SCAN+rVV10, 1.94 (57%) in optB88-vdW and 1.76 (52%) in RPBE. Every one was too far uphill in every method, so the methods' spread doesn't show this error. VASP repeated three of them in all but RPBE, and was a further 0.05 to 0.36 eV uphill (2% to 13% of the error). In rev-vdW-DF2, 93 differences between them of over 0.3 eV (5.1 on average) were 15% off, and 95% had the right sign. So rev-vdW-DF2 missed our pass mark (0.5 eV and 15%). For 3 that burn two precursors' ligands, the mean absolute error was 5.53 eV (8.9% of the mean size) in rev-vdW-DF2, 4.46 (7.1%) in r²SCAN+rVV10, 5.67 (9.1%) in optB88-vdW and 4.88 (7.8%) in RPBE. So rev-vdW-DF2 missed our pass mark (the same).", "Against 15 barriers of small molecules on Ru, Rh, Ir and NiAl, derived from measurements (three are those of functionals that match molecular beams, one of them RPBE), the mean absolute error was 0.41 eV (46% of the mean size) in rev-vdW-DF2, 0.50 (55%) in r²SCAN+rVV10, 0.35 (39%) in optB88-vdW and 0.16 (18%) in RPBE. On average rev-vdW-DF2 put the 7 from the gas 0.56 eV (77%) too low, the 5 splittings on the surface 0.29 eV (31%) too low and the 3 recombinations 0.28 eV (22%) too high. In rev-vdW-DF2, 29 differences between them of over 0.2 eV (0.87 on average) were 58% off, and 86% had the right sign. So rev-vdW-DF2 missed our pass mark (0.2 eV and 25%, with differences under 50% off and 85% right in sign). RPBE met it. Trends between faces are barely tested. No measured case had a halogen, a precursor or a large ligand, or was on Mo or a silicide.", "Against 9 binding energies of H, O and small molecules on Ru, Rh and Ir, derived from measurements, the mean absolute error was 0.33 eV (29% of the mean size) in rev-vdW-DF2, 0.49 (43%) in r²SCAN+rVV10, 0.33 (29%) in optB88-vdW and 0.29 (25%) in RPBE. In rev-vdW-DF2, all of them were too strong. RPBE's error is mostly that of NH₃ and two alkanes, which it binds too weakly or not at all. In rev-vdW-DF2, 7 differences between them of over 0.2 eV (0.61 on average) were 25% off, and 100% had the right sign. So rev-vdW-DF2 missed our pass mark (0.2 eV and 25%, with differences under 50% off and 85% right in sign). Trends between faces are barely tested. No measured case had a halogen, a precursor or a large ligand, or was on Mo or a compound."], "this_network": {"fragments": 89, "steps": {"with a saddle": 145, "with an estimated top": 1, "dropped, since a fragment of theirs falls apart by itself": 1}, "layers": 18}, "how_steps_are_given": "Each functional's list is the reaction energy and the barrier (electronic, in eV), and log10 of the rate constant per second at 200, 300 and 400 °C. All are for the bare face, and count from reactants that lie apart, so crowding changes them. A rate is the constant times each reactant's coverage, and a landing's is for one site at its dose's pressure. The bonds and the prefactor are rev-vdW-DF2's, and the prefactor goes with the electronic barrier at 300 °C. The lists of fastest steps rank only scissions, chosen transfers and desorption, and not additions or most other reverse steps, which may be faster.", "cycle": {"simulation": "rev-vdW-DF2's at 350 °C", "outcome": "self-limited growth, with solid C favoured", "its last cycle's balance for each Rh atom, to two figures, without traces but with side reactions, which an endless supply of gas can make huge": "Rh(hfac)(CO)2(g) + 170000 (CH3)2NNH2(g) → Rh(s) + 0.11 CF3CHO(g) + 1600 CH3NCH2(g) + 0.082 C2H4(g) + 0.51 CH2NH(g) + 340000 HCN(g) + 3.9 CO(g) + 520000 H2(g) + 200 N2(g) + 0.047 CH4(g) + 1200 NH3(g) + 5.7 HF(g)", "route": "One closed route along that cycle's net flows, for one unit of Rh. Others run beside it, so its net reaction needn't be the balance.", "net": {"reaction": "Rh(hfac)(CO)2(g) + 3 (CH3)2NNH2(g) → Rh(s) + 3 CH3NCH2(g) + 3 HCN(g) + 4 CO(g) + 1/2 H2(g) + 6 HF(g)", "electronic energy, and free energy at 200, 300 and 400 °C with each gas at 1 bar, in eV": {"rev-vdW-DF2": [5.69, -4.74, -6.67, -8.6], "r²SCAN+rVV10": [6.84, -3.59, -5.52, -7.45], "optB88-vdW": [5.26, -5.18, -7.11, -9.04], "RPBE": [3.16, -7.27, -9.21, -11.14]}, "agreement": "The functionals agree on the sign at 300 °C, where they differ by up to 3.69 eV, or 52% of its mean size.", "by_other_methods": {"about": "Enthalpy at 298 K, partly from measurement. The gases and the solid's free atoms are in each method, in Gaussians, with rev-vdW-DF2's vibrations. The atoms condense by their elements' measured enthalpies of sublimation (CRC Handbook, 2000), and a compound forms from its elements in rev-vdW-DF2. It has no spin–orbit coupling, whose lowering of a heavy atom would put deposition further downhill. No rate or simulation uses it. Against the tabulated enthalpies of 12 reductions of gaseous halides and oxides by H₂, the mean absolute error was 0.46 eV (20% of the mean size) in ωB97M-V, 0.55 (23%) in ωB97M(2) and 0.35 (15%) in CCSD(T). So ωB97M-V missed our pass mark (0.5 eV and 15%). On the 26 reactions by which the slabs' methods were checked, the mean absolute error was 0.72 eV (21% of the mean size) in ωB97M-V, 0.85 (25%) in ωB97M(2) and 0.32 (9.4%) in CCSD(T). On the 3 that burn ligands, the mean absolute error was 1.68 eV (2.7% of the mean size) in ωB97M-V, 1.68 (2.7%) in ωB97M(2) and 0.32 (2.1%) in CCSD(T) (on the 1 that gave a value). No scored case had Rh or Ir.", "enthalpy_at_25_°C_eV": {"CCSD(T)": 1.66, "ωB97M-V": 2.45, "ωB97M(2)": 2.48}}}, "doses": [{"dose": "Rh(hfac)(CO)2", "sum": "Rh(hfac)(CO)2(g) → Rh(s) + 4 CO(g) + HF(g) + 3 CF* + 2 F*", "steps": [{"step": "Rh(hfac)(CO)2(g) → Rh(hfac)(CO)2*", "rev-vdW-DF2": [-3.38, 0.0, 3.6, 3.6, 3.5], "r²SCAN+rVV10": [-4.25, 0.0, 3.6, 3.6, 3.5], "optB88-vdW": [-3.41, 0.0, 3.6, 3.6, 3.5], "RPBE": [-0.41, 0.0, 1.5, 0.8, 0.3]}, {"step": "Rh(hfac)(CO)2* → Rh(hfac)(CO)* + CO*", "rev-vdW-DF2": [0.09, 0.4, 9.3, 10.0, 10.6], "r²SCAN+rVV10": [0.2, 0.44, 8.9, 9.7, 10.3], "optB88-vdW": [0.09, 0.38, 9.5, 10.2, 10.7], "RPBE": [-0.15, 0.27, 10.7, 11.2, 11.6], "bonds_at_the_saddle": "Rh–C 2.93 Å", "log10_prefactor": 13.5}, {"step": "Rh(hfac)(CO)* → Rh(CO)* + hfac*", "rev-vdW-DF2": [0.21, 5.8, 7.0, 7.9], "r²SCAN+rVV10": [0.14, 0.6, 6.5, 7.6, 8.3], "optB88-vdW": [0.28, 0.72, 5.1, 6.4, 7.4], "RPBE": [0.25, 0.81, 4.2, 5.7, 6.7], "bonds_at_the_saddle": "Rh–O 2.77 Å", "log10_prefactor": 12.8}, {"step": "hfac* → CHC(CF3)O* + CF3CO*", "rev-vdW-DF2": [-0.02, 0.72, 6.4, 7.7, 8.6], "r²SCAN+rVV10": [-0.02, 0.78, 5.7, 7.1, 8.1], "optB88-vdW": [0.06, 0.77, 5.8, 7.2, 8.2], "RPBE": [-0.26, 0.6, 7.7, 8.8, 9.5], "bonds_at_the_saddle": "C–C 1.93 Å", "log10_prefactor": 14.0}, {"step": "CHC(CF3)O* → CC(CF3)O* + H*", "rev-vdW-DF2": [-0.05, 0.52, 8.6, 9.4, 10.0], "r²SCAN+rVV10": [-0.11, 0.52, 8.7, 9.5, 10.0], "optB88-vdW": [0.02, 0.59, 7.9, 8.8, 9.5], "RPBE": [-0.01, 0.57, 8.1, 9.0, 9.6], "bonds_at_the_saddle": "C–H 1.61 Å", "log10_prefactor": 14.0}, {"step": "CC(CF3)O* → CF3CO* + C*", "rev-vdW-DF2": [-0.1, 0.69, 6.0, 7.2, 8.1], "r²SCAN+rVV10": [-0.23, 0.67, 6.2, 7.4, 8.2], "optB88-vdW": [-0.08, 0.71, 5.8, 7.0, 7.9], "RPBE": [0.02, 0.7, 5.9, 7.1, 8.0], "bonds_at_the_saddle": "C–C 2.03 Å", "log10_prefactor": 13.3}, {"step": "CF3CO* → CF3* + CO*", "times": "2", "rev-vdW-DF2": [-0.88, 1.38, -0.8, 1.7, 3.5], "r²SCAN+rVV10": [-0.92, 1.41, -1.0, 1.5, 3.3], "optB88-vdW": [-0.89, 1.4, -0.9, 1.6, 3.4], "RPBE": [-0.99, 1.37, -0.7, 1.8, 3.6], "bonds_at_the_saddle": "C–C 2.02 Å", "log10_prefactor": 13.9}, {"step": "CF3* → CF2* + F*", "times": "2", "rev-vdW-DF2": [-0.09, 0.35, 9.2, 9.8, 10.3], "r²SCAN+rVV10": [-0.21, 0.34, 9.3, 9.9, 10.3], "optB88-vdW": [-0.09, 0.34, 9.3, 9.9, 10.4], "RPBE": [0.11, 0.45, 8.1, 8.9, 9.5], "bonds_at_the_saddle": "C–F 1.94 Å", "log10_prefactor": 12.9}, {"step": "Rh(CO)* → Rh* + CO*", "rev-vdW-DF2": [0.14, 0.35, 9.2, 9.9, 10.3], "r²SCAN+rVV10": [0.17, 0.31, 9.6, 10.2, 10.6], "optB88-vdW": [0.18, 0.34, 9.3, 9.9, 10.4], "RPBE": [0.25, 0.42, 8.5, 9.3, 9.8], "bonds_at_the_saddle": "Rh–C 2.54 Å", "log10_prefactor": 12.9}, {"step": "CF2* → CF* + F*", "times": "2", "rev-vdW-DF2": [-0.68, 0.38, 9.0, 9.7, 10.2], "r²SCAN+rVV10": [-0.83, 0.38, 9.0, 9.7, 10.2], "optB88-vdW": [-0.67, 0.36, 9.2, 9.8, 10.3], "RPBE": [-0.57, 0.43, 8.5, 9.2, 9.8], "bonds_at_the_saddle": "F–C 1.85 Å", "log10_prefactor": 13.0}, {"step": "CO* → CO(g)", "times": "4", "rev-vdW-DF2": [2.1, 2.1, -5.7, -1.9, 0.7], "r²SCAN+rVV10": [2.3, 2.3, -7.8, -3.7, -0.8], "optB88-vdW": [2.0, 2.0, -4.6, -1.0, 1.5], "RPBE": [1.58, 1.58, -0.2, 2.7, 4.6], "log10_prefactor": 16.6}, {"step": "C* + F* → CF*", "rev-vdW-DF2": [-0.44, 1.05, 1.6, 3.5, 4.9], "r²SCAN+rVV10": [-0.21, 1.28, -0.8, 1.5, 3.2], "optB88-vdW": [-0.41, 1.06, 1.5, 3.4, 4.8], "RPBE": [-0.61, 0.95, 2.6, 4.4, 5.6], "bonds_at_the_saddle": "C–F 1.92 Å", "log10_prefactor": 12.8}, {"step": "F* + H* → HF*", "rev-vdW-DF2": [0.21, 0.78, 6.0, 7.4, 8.3], "r²SCAN+rVV10": [0.47, 0.97, 3.9, 5.6, 6.9], "optB88-vdW": [0.2, 0.79, 5.9, 7.3, 8.3], "RPBE": [-0.13, 0.68, 7.0, 8.2, 9.0], "bonds_at_the_saddle": "F–H 1.39 Å", "log10_prefactor": 14.2}, {"step": "HF* → HF(g)", "rev-vdW-DF2": [0.19, 0.19, 11.6, 11.8, 12.0], "r²SCAN+rVV10": [0.25, 0.25, 11.0, 11.3, 11.5], "optB88-vdW": [0.21, 0.21, 11.4, 11.6, 11.8], "RPBE": [0.05, 0.05, 13.0, 13.0, 13.0], "log10_prefactor": 13.5}, {"step": "Rh* → Rh(s)", "reaction_energy_eV": {"rev-vdW-DF2": -1.55, "r²SCAN+rVV10": -1.62, "optB88-vdW": -1.47, "RPBE": -1.36}}]}, {"dose": "(CH3)2NNH2", "sum": "3 (CH3)2NNH2(g) + 3 CF* + 2 F* → 3 CH3NCH2(g) + 3 HCN(g) + 1/2 H2(g) + 5 HF(g)", "steps": [{"step": "(CH3)2NNH2(g) → (CH3)2NNH2*", "times": "3", "rev-vdW-DF2": [-1.7, 0.0, 5.0, 5.0, 4.9], "r²SCAN+rVV10": [-1.99, 0.0, 5.0, 5.0, 4.9], "optB88-vdW": [-1.72, 0.0, 5.0, 5.0, 4.9], "RPBE": [-0.36, 0.0, 3.1, 2.7, 2.4]}, {"step": "(CH3)2NNH2* → N(CH3)2* + NH2*", "times": "3", "rev-vdW-DF2": [-1.04, 0.38, 10.2, 10.8, 11.2], "r²SCAN+rVV10": [-1.17, 0.48, 9.1, 9.9, 10.4], "optB88-vdW": [-1.04, 0.33, 10.8, 11.3, 11.6], "RPBE": [-0.96, 0.33, 10.8, 11.3, 11.6], "bonds_at_the_saddle": "N–N 2.12 Å", "log10_prefactor": 14.1}, {"step": "N(CH3)2* → CH3NCH2* + H*", "times": "3", "rev-vdW-DF2": [-0.31, 0.45, 9.2, 9.8, 10.3], "r²SCAN+rVV10": [-0.35, 0.46, 9.1, 9.8, 10.3], "optB88-vdW": [-0.24, 0.54, 8.2, 9.1, 9.7], "RPBE": [-0.22, 0.53, 8.4, 9.2, 9.8], "bonds_at_the_saddle": "C–H 1.47 Å", "log10_prefactor": 13.8}, {"step": "CH3NCH2* → CH3NCH2(g)", "times": "3", "rev-vdW-DF2": [1.77, 1.77, -0.2, 2.9, 5.1], "r²SCAN+rVV10": [2.03, 2.03, -3.0, 0.6, 3.2], "optB88-vdW": [1.73, 1.73, 0.3, 3.3, 5.5], "RPBE": [0.65, 0.65, 11.7, 12.7, 13.1], "log10_prefactor": 18.5}, {"step": "CF* → C* + F*", "times": "3", "rev-vdW-DF2": [0.44, 1.49, -2.4, 0.3, 2.2], "r²SCAN+rVV10": [0.21, 1.49, -2.4, 0.3, 2.2], "optB88-vdW": [0.41, 1.47, -2.2, 0.5, 2.4], "RPBE": [0.61, 1.56, -3.2, -0.3, 1.7], "bonds_at_the_saddle": "C–F 1.92 Å", "log10_prefactor": 13.4}, {"step": "NH2* → NH* + H*", "times": "3", "rev-vdW-DF2": [-0.28, 0.91, 5.2, 6.6, 7.6], "r²SCAN+rVV10": [-0.34, 0.91, 5.1, 6.5, 7.6], "optB88-vdW": [-0.22, 0.98, 4.4, 6.0, 7.1], "RPBE": [-0.19, 1.01, 4.0, 5.7, 6.8], "bonds_at_the_saddle": "N–H 1.41 Å", "log10_prefactor": 14.6}, {"step": "NH* → H* + N*", "times": "3", "rev-vdW-DF2": [0.08, 1.17, 2.4, 4.3, 5.7], "r²SCAN+rVV10": [-0.01, 1.18, 2.2, 4.2, 5.6], "optB88-vdW": [0.15, 1.23, 1.8, 3.8, 5.3], "RPBE": [0.13, 1.2, 2.0, 4.0, 5.4], "bonds_at_the_saddle": "N–H 1.46 Å", "log10_prefactor": 14.6}, {"step": "C* + N* → CN*", "times": "3", "rev-vdW-DF2": [0.47, 1.88, -6.2, -2.8, -0.4], "r²SCAN+rVV10": [0.58, 2.05, -8.1, -4.3, -1.6], "optB88-vdW": [0.36, 1.87, -6.2, -2.8, -0.3], "RPBE": [0.3, 1.81, -5.5, -2.2, 0.2], "bonds_at_the_saddle": "C–N 1.84 Å", "log10_prefactor": 13.7}, {"step": "CN* + H* → HCN*", "times": "3", "rev-vdW-DF2": [-0.02, 0.82, 4.6, 6.1, 7.2], "r²SCAN+rVV10": [0.11, 0.87, 4.0, 5.6, 6.8], "optB88-vdW": [-0.05, 0.84, 4.4, 5.9, 7.0], "RPBE": [-0.04, 0.81, 4.6, 6.1, 7.2], "bonds_at_the_saddle": "C–H 1.44 Å", "log10_prefactor": 13.3}, {"step": "HCN* → HCN(g)", "times": "3", "rev-vdW-DF2": [1.53, 1.53, 0.9, 3.6, 5.5], "r²SCAN+rVV10": [1.79, 1.79, -1.9, 1.4, 3.6], "optB88-vdW": [1.42, 1.42, 2.1, 4.7, 6.4], "RPBE": [0.79, 0.79, 8.8, 10.2, 11.1], "log10_prefactor": 17.1}, {"step": "F* + H* → HF*", "times": "5", "values": "as above"}, {"step": "HF* → HF(g)", "times": "5", "values": "as above"}, {"step": "2 H* → H2*", "times": "1/2", "rev-vdW-DF2": [0.57, 0.59, 7.6, 8.9, 9.8], "r²SCAN+rVV10": [0.62, 0.63, 7.1, 8.5, 9.4], "optB88-vdW": [0.53, 0.57, 8.1, 9.3, 10.1], "RPBE": [0.53, 0.55, 8.1, 9.3, 10.1], "bonds_at_the_saddle": "H–H 1.17 Å", "log10_prefactor": 14.1}, {"step": "H2* → H2(g)", "times": "1/2", "rev-vdW-DF2": [0.47, 0.47, 9.4, 10.2, 10.7], "r²SCAN+rVV10": [0.65, 0.65, 7.4, 8.6, 9.3], "optB88-vdW": [0.39, 0.39, 10.3, 10.9, 11.3], "RPBE": [0.22, 0.22, 12.0, 12.3, 12.6], "log10_prefactor": 14.3}]}]}, "competing_reactions": {"fastest_steps_of_each_reactant_and_ligand": {"Rh(hfac)(CO)2*": [{"step": "Rh(hfac)(CO)2* → Rh(hfac)(CO)* + CO*", "values": "as above"}, {"step": "Rh(hfac)(CO)2* → Rh(CO)2* + hfac*", "rev-vdW-DF2": [0.13, 0.87, 3.9, 5.5, 6.6], "r²SCAN+rVV10": [0.09, 0.89, 3.7, 5.3, 6.4], "optB88-vdW": [0.23, 0.9, 3.6, 5.2, 6.4], "RPBE": [0.11, 0.88, 3.8, 5.4, 6.5], "bonds_at_the_saddle": "Rh–O 2.37 Å", "log10_prefactor": 13.1}, {"step": "Rh(hfac)(CO)2* → Rh(CF3C(O)CC(CF3)O)(CO)2* + H*", "rev-vdW-DF2": [0.29, 1.36, 0.4, 2.7, 4.3], "r²SCAN+rVV10": [0.29, 1.48, -0.8, 1.7, 3.5], "optB88-vdW": [0.41, 1.49, -0.9, 1.6, 3.4], "RPBE": [0.26, 1.28, 1.3, 3.4, 5.0], "bonds_at_the_saddle": "C–H 1.58 Å", "log10_prefactor": 14.7}, {"step": "Rh(hfac)(CO)2* → Rh(hfac)(CO)2(g)", "rev-vdW-DF2": [3.38, 3.38, -16.6, -10.3, -5.9], "r²SCAN+rVV10": [4.25, 4.25, -25.9, -17.9, -12.4], "optB88-vdW": [3.41, 3.41, -16.9, -10.5, -6.1], "RPBE": [0.41, 0.41, 13.0, 13.1, 13.1], "log10_prefactor": 19.5}], "(CH3)2NNH2*": [{"step": "(CH3)2NNH2* → N(CH3)2* + NH2*", "values": "as above"}, {"step": "(CH3)2NNH2* → CH3N(CH2)NH2* + H*", "rev-vdW-DF2": [-0.27, 0.7, 6.5, 7.6, 8.3], "r²SCAN+rVV10": [-0.35, 0.67, 6.8, 7.8, 8.5], "optB88-vdW": [-0.17, 0.81, 5.3, 6.6, 7.5], "RPBE": [-0.1, 0.85, 4.9, 6.2, 7.2], "bonds_at_the_saddle": "C–H 1.45 Å", "log10_prefactor": 13.7}, {"step": "(CH3)2NNH2* → (CH3)2NNH2(g)", "rev-vdW-DF2": [1.7, 1.7, 0.6, 3.6, 5.6], "r²SCAN+rVV10": [1.99, 1.99, -2.4, 1.1, 3.5], "optB88-vdW": [1.72, 1.72, 0.4, 3.4, 5.5], "RPBE": [0.36, 0.36, 13.0, 13.1, 13.1], "log10_prefactor": 18.5}], "CO*": [{"step": "CO* → CO(g)", "values": "as above"}, {"step": "CO* → C* + O*", "rev-vdW-DF2": [0.96, 2.8, -16.9, -11.8, -8.2], "r²SCAN+rVV10": [0.79, 2.83, -17.2, -12.1, -8.4], "optB88-vdW": [1.0, 2.84, -17.4, -12.2, -8.5], "RPBE": [1.24, 3.04, -19.5, -13.9, -10.0], "bonds_at_the_saddle": "C–O 1.86 Å", "log10_prefactor": 12.8}], "hfac*": [{"step": "hfac* → CHC(CF3)O* + CF3CO*", "values": "as above"}, {"step": "hfac* → CF3C(O)CC(CF3)O* + H*", "rev-vdW-DF2": [0.19, 0.84, 6.0, 7.4, 8.3], "r²SCAN+rVV10": [0.27, 0.91, 5.3, 6.8, 7.8], "optB88-vdW": [0.23, 0.94, 5.0, 6.5, 7.6], "RPBE": [-0.14, 0.83, 6.2, 7.5, 8.4], "bonds_at_the_saddle": "C–H 1.66 Å", "log10_prefactor": 14.8}]}, "the_precursor_alone": {"about": "One dose and purge of the precursor on the clean face at 400 °C, in rev-vdW-DF2's simulation.", "gases_given_off_less_taken_up_per_nm2": {"CO(g)": 10, "Rh(hfac)(CO)2(g)": -3.1, "CF3CHO(g)": 2.0, "HF(g)": 0.38, "H2(g)": 0.37}, "left_on_each_nm2": {"CF*": 5.8, "F*": 2.0, "CF3*": 1.5}, "one_of_its_routes": "Rh(hfac)(CO)2(g) → Rh(s) + CF3CHO(g) + 1/2 CF3* + 3 CO(g) + 3/2 CF*", "steps": [{"step": "Rh(hfac)(CO)2(g) → Rh(hfac)(CO)2*", "values": "as above"}, {"step": "Rh(hfac)(CO)2* → Rh(hfac)(CO)* + CO*", "values": "as above"}, {"step": "Rh(hfac)(CO)* → Rh(CO)* + hfac*", "values": "as above"}, {"step": "hfac* → CF3C(O)CC(CF3)O* + H*", "values": "as above"}, {"step": "CF3C(O)CC(CF3)O* → CC(CF3)O* + CF3CO*", "rev-vdW-DF2": [-0.26, 0.64, 6.4, 7.5, 8.3], "r²SCAN+rVV10": [-0.39, 0.61, 6.8, 7.8, 8.5], "optB88-vdW": [-0.15, 0.74, 5.4, 6.7, 7.6], "RPBE": [-0.13, 0.85, 4.2, 5.6, 6.7], "bonds_at_the_saddle": "C–C 1.95 Å", "log10_prefactor": 13.1}, {"step": "CC(CF3)O* → CF3CO* + C*", "values": "as above"}, {"step": "CF3CO* + H* → CF3CHO*", "rev-vdW-DF2": [0.45, 0.7, 4.9, 6.3, 7.2], "r²SCAN+rVV10": [0.49, 0.74, 4.5, 5.9, 6.9], "optB88-vdW": [0.36, 0.69, 5.0, 6.3, 7.3], "RPBE": [0.43, 0.67, 5.2, 6.5, 7.4], "bonds_at_the_saddle": "C–H 1.38 Å", "log10_prefactor": 12.4}, {"step": "CF3CHO* → CF3CHO(g)", "rev-vdW-DF2": [1.24, 1.24, 5.6, 7.7, 9.2], "r²SCAN+rVV10": [1.63, 1.63, 1.5, 4.4, 6.4], "optB88-vdW": [1.29, 1.29, 5.1, 7.4, 8.9], "RPBE": [0.15, 0.15, 13.0, 13.1, 13.1], "log10_prefactor": 18.7}, {"step": "CF3CO* → CF3* + CO*", "values": "as above"}, {"step": "CF3* → CF2* + F*", "times": "1/2", "values": "as above"}, {"step": "Rh(CO)* → Rh* + CO*", "values": "as above"}, {"step": "CF2* → CF* + F*", "times": "1/2", "values": "as above"}, {"step": "CO* → CO(g)", "times": "3", "values": "as above"}, {"step": "C* + F* → CF*", "values": "as above"}, {"step": "Rh* → Rh(s)", "values": "as above"}]}, "by_thermodynamics": {"about": "Each reactant's most favourable overall reaction by itself or with the film, whatever its rate, among the calculated solids and this network's gases, by rev-vdW-DF2's free energy at 300 °C.", "Rh(hfac)(CO)2": {"reaction": "Rh(hfac)(CO)2(g) → RhF3(s) + 4 C(s) + CHF3(g) + 2 CO2(g)", "electronic energy, and free energy at 200, 300 and 400 °C with each gas at 1 bar, in eV": {"rev-vdW-DF2": [-2.44, -3.49, -3.69, -3.89], "r²SCAN+rVV10": [-2.92, -3.97, -4.17, -4.37], "optB88-vdW": [-2.77, -3.82, -4.02, -4.22], "RPBE": [-1.55, -2.6, -2.8, -3.0]}, "agreement": "The functionals agree on the sign at 300 °C, where they differ by up to 1.37 eV, or 37% of its mean size."}, "(CH3)2NNH2": {"reaction": "(CH3)2NNH2(g) → N2(g) + 2 CH4(g)", "electronic energy, and free energy at 200, 300 and 400 °C with each gas at 1 bar, in eV": {"rev-vdW-DF2": [-1.71, -3.26, -3.54, -3.81], "r²SCAN+rVV10": [-1.76, -3.32, -3.59, -3.87], "optB88-vdW": [-1.83, -3.38, -3.66, -3.94], "RPBE": [-2.3, -3.86, -4.13, -4.41]}, "agreement": "The functionals agree on the sign at 300 °C, where they differ by up to 0.59 eV, or 16% of its mean size."}}, "decomposition_in_the_gas": {"method": "Single points in Gaussian bases in our DFT code, on PBE0-D3(BJ) structures, for the single steps that a search with the learned potential OrbMol-v2 found likeliest. Saddles have transition-state theory's rates, and bonds that break without one a ceiling, from rejoining at every collision. The rates are for 10 Pa of the vapour in 100 Pa of N2, and are forward ones alone, so less is lost where the products rejoin. Surfaces, chains and routes of several steps aren't counted, and can be far faster. Against 5 measured rates of silanes' and aluminium alkyls' eliminations at high pressure, the rates were off by a mean factor of 18.1 in ωB97M-V, 19.8 in PBE0-D3(BJ) and 86.0 in r²SCAN-D4. As free-energy barriers, in ωB97M-V, 8 differences between them of over 0.2 eV (0.68 on average) were 29% off, and 100% had the right sign. So ωB97M-V missed our pass mark (tenfold, with differences under 50% off and 85% right in sign). No transition metal's rate was checked, nor the slowing at low pressure. These rates aren't in the simulation.", "Rh(hfac)(CO)2": {"fastest_at_400_°C": "Rh(hfac)(CO)2 → Rh(hfac)(CO) + CO", "log10 of a ceiling on the calculated channels' forward rate per second at 200, 300 and 400 °C": {"ωB97M-V": [-3.6, 0.2, 2.9], "PBE0-D3(BJ)": [-6.6, -2.2, 0.8], "r²SCAN-D4": [-8.3, -3.6, -0.4], "ωB97M(2)": [-6.4, -2.1, 1.0], "CCSD(T)": [-5.9, -1.6, 1.3]}}, "(CH3)2NNH2": {"fastest_at_400_°C": "(CH3)2NNH2 → N(CH3)2 + NH2", "log10 of a ceiling on the calculated channels' forward rate per second at 200, 300 and 400 °C": {"ωB97M-V": [-9.6, -4.9, -1.7], "PBE0-D3(BJ)": [-8.5, -4.0, -1.1], "r²SCAN-D4": [-6.3, -2.5, 0.1], "ωB97M(2)": [-10.2, -5.3, -2.0], "CCSD(T)": [-9.4, -4.7, -1.6]}}}}, "simulated_growth": {"about": "Simulated every 25 °C. Growth is the metal's atoms a nm² in the last cycle, and counts from 0.15. It's unlimited, as in chemical vapour deposition, if it's over 30 or if a dose of the precursor by itself still deposits over a quarter as much after 200 to 1,900 s of it, on the shared steps, which lack any traps or routes that this cycle's add. That deposit may then still be changing, by tenfold or more. What one reactant deposits otherwise is named at about that share, and etching is a net loss of the metal. Such rates assume an endless supply of gas. Self-limited growth needn't be saturated, since the cycle may clear the residues that stop a reactant by itself. A window is where growth is self-limited, the metal's share of the deposit is within 9 at.% of the film's, the precursor doesn't go on depositing with its residues, and no foreign solid is named. One is named only if it's favoured at the end of every dose (in unlimited growth, of the precursor's), among the elements and the incomplete set of compounds, nearly all binary, that were calculated. The face also has to hold over one atom a nm² of each of its foreign elements, even if only in whole ligands, so a solid may be favoured within a window too. Of several, the one that gains most for each of its atoms is named, though another may be more stable. All four functionals put every checked deposition from a halide, a carbonyl or RuO4 too far uphill, by about half of its enthalpy's mean size, so a lack of growth, or etching, may be false even where they agree.", "doubt": "The precursor's carbon has no sink in the model's main runs, so any that stays shuts the face, and limits the growth by assumption. A lack of deposition by the precursor alone, or a window's upper end, is therefore no sign that it's stable. In the other limit, if its carbon can also become graphite with no barrier, which may be too easy, the precursor alone still stops up to 650 °C in rev-vdW-DF2. Other residues, or fragments that don't reach bare C, can still shut the face, so that is no sign of stability either. ", "rev-vdW-DF2": {"outcomes": {"50 to 225 °C": "no growth of Rh, with solid C favoured", "250 to 275 °C": "self-limited growth, with solid C favoured", "300 to 325 °C": "no growth of Rh, with solid C favoured", "350 to 425 °C": "self-limited growth, with solid C favoured", "450 to 625 °C": "self-limited growth", "650 °C": "self-limited growth, with solid C favoured"}, "°C": [100, 150, 200, 250, 300, 350, 400], "Rh in a cycle": [0, 0, 0.0087, 0.44, 0, 0.18, 1.5], "Rh from the precursor alone, with no sink for its carbon": [0, 0, 0, 0, 0, 0, 0], "Rh from the precursor alone, if its residues can form solids, and its carbon graphite, with no barrier": [0, 0, 0, 0, 0, 0, 0], "C left in broken ligands by its first dose": [6.3, 7.3, 10, 12, 7.9, 7.4, 7.3], "at_225_°C_where_the_cycles_give_no_growth": {"left_on_each_nm2": {"CH*": 4.7, "N*": 4.5, "CHC*": 1.8, "CH3C*": 0.54}, "most_limiting_step": "NH2* → NH* + H*, in the dose and purge of (CH3)2NNH2. Its barrier on the bare face is 0.91 eV. Made ten times faster both ways, it raises the growth a few cycles later from 0.1 to 0.49, the most of 42 tried that pile up no residue. Over the last 20 of 200 more cycles the mean growth is 0.49 with that haste, and 0.1 without."}}, "r²SCAN+rVV10": {"outcomes": {"50 to 225 °C": "no growth of Rh, with solid C favoured", "250 to 300 °C": "self-limited growth, with solid C favoured", "325 to 375 °C": "no growth of Rh, with solid C favoured", "400 to 650 °C": "self-limited growth, with solid C favoured"}, "°C": [100, 150, 200, 250, 300, 350, 400], "Rh in a cycle": [0, 0.0081, 0.011, 0.18, 0.73, 0, 0.18], "Rh from the precursor alone, with no sink for its carbon": [0.015, 0.0063, 0, 0, 0, 0, 0], "Rh from the precursor alone, if its residues can form solids, and its carbon graphite, with no barrier": [0.026, 0.0074, 0, 0, 0, 0, 0], "still_changing_in_the_last_cycle": "150 °C", "C left in broken ligands by its first dose": [6.9, 7.1, 8.1, 12, 12, 7.8, 7.6], "at_225_°C_where_the_cycles_give_no_growth": {"left_on_each_nm2": {"N*": 6.2, "CH3C*": 4.6, "CH*": 2.5, "CHC*": 0.65}, "most_limiting_step": "CH* + N* → HCN*, in the dose and purge of (CH3)2NNH2. Its barrier on the bare face is 1.72 eV. Made ten times faster both ways, it raises the growth a few cycles later from 0.065 to 0.15, the most of 29 tried that pile up no residue. Over the last 20 of 200 more cycles the mean growth is 0.15 with that haste, and 0.065 without."}}, "optB88-vdW": {"outcomes": {"50 to 150 °C": "no growth of Rh, with solid C favoured", "175 to 275 °C": "self-limited growth, with solid C favoured", "300 to 325 °C": "no growth of Rh, with solid C favoured", "350 to 650 °C": "self-limited growth, with solid C favoured"}, "°C": [100, 150, 200, 250, 300, 350, 400], "Rh in a cycle": [0, 0.14, 0.3, 0.89, 0, 0.39, 1.9], "Rh from the precursor alone, with no sink for its carbon": [0, 0, 0, 0, 0, 0, 0], "Rh from the precursor alone, if its residues can form solids, and its carbon graphite, with no barrier": [0.0059, 0, 0, 0, 0, 0, 0], "C left in broken ligands by its first dose": [6.5, 8.0, 11, 11, 7.4, 7.2, 7.1], "at_150_°C_where_the_cycles_give_no_growth": {"left_on_each_nm2": {"N*": 7.1, "CH3C*": 4.9, "CH*": 2.5, "CNH2*": 0.24}, "most_limiting_step": "CH* + N* → HCN*, in the dose and purge of (CH3)2NNH2. Its barrier on the bare face is 1.60 eV. Made ten times faster both ways, it raises the growth a few cycles later from 0.14 to 0.52, the most of 37 tried that pile up no residue. Over the last 20 of 200 more cycles the mean growth is 0.52 with that haste, and 0.14 without."}}, "RPBE": {"outcomes": {"50 to 100 °C": "no growth of Rh, with solid C favoured", "125 to 150 °C": "no growth of Rh", "175 to 250 °C": "no growth of Rh, with solid C favoured", "275 to 650 °C": "self-limited growth"}, "°C": [100, 150, 200, 250, 300, 350, 400], "Rh in a cycle": [0, 0.03, 0.01, 0.11, 0.51, 0.5, 0.46], "Rh from the precursor alone, with no sink for its carbon": [0, 0, 0, 0, 0, 0, 0], "Rh from the precursor alone, if its residues can form solids, and its carbon graphite, with no barrier": [0, 0, 0, 0, 0, 0, 0], "still_changing_in_the_last_cycle": "175 °C", "C left in broken ligands by its first dose": [0.51, 0.56, 0.65, 1.6, 1.7, 1.5, 1.4], "at_250_°C_where_the_cycles_give_no_growth": {"left_on_each_nm2": {"N*": 6.3, "CF*": 2.6, "CN*": 0.12}, "most_limiting_step": "CF* → C* + F*, in the dose and purge of (CH3)2NNH2. Its barrier on the bare face is 1.56 eV. Made ten times faster both ways, it raises the growth a few cycles later from 0.11 to 0.19, the most of 25 tried that pile up no residue. Over the last 20 of 200 more cycles the mean growth is 0.19 with that haste, and 0.11 without."}}, "rev-vdW-DF2, if every adsorbate crowds every other": {"50 to 175 °C": "no growth of Rh, with solid C favoured", "200 to 250 °C": "no growth of Rh", "275 to 400 °C": "no growth of Rh, with solid C favoured", "425 to 650 °C": "self-limited growth"}}, "one_simulated_cycle": {"about": "Cycle 100 of rev-vdW-DF2's simulation at 350 °C, on each nm². Only the largest amounts are given.", "doses": [{"dose": "Rh(hfac)(CO)2", "gases_given_off_less_taken_up": {"CO(g)": 0.69, "Rh(hfac)(CO)2(g)": -0.18, "N2(g)": 0.14, "HCN(g)": 0.11, "HF(g)": 0.05, "CF3CHO(g)": 0.019}, "left_after_its_purge": {"CF*": 9.2, "N*": 5.5, "CN*": 0.47, "F*": 0.34}}, {"dose": "(CH3)2NNH2", "gases_given_off_less_taken_up": {"H2(g)": 92000, "HCN(g)": 61000, "(CH3)2NNH2(g)": -31000, "CH3NCH2(g)": 280, "NH3(g)": 210, "N2(g)": 36, "HF(g)": 0.96}, "left_after_its_purge": {"CF*": 8.7, "N*": 5.8, "CN*": 0.61}}]}, "simulated_window_up_to_400_°C": {"rev-vdW-DF2": "none", "r²SCAN+rVV10": "none", "optB88-vdW": "none", "RPBE": "275 to 400 °C", "agreement": "The functionals disagree on whether there is one.", "rev-vdW-DF2, if every adsorbate crowds every other": "none", "what the precursor's own deposition leaves of each window if its carbon can also become graphite with no barrier": {"RPBE": "275 to 400 °C"}, "self-limited growth, without the window's other conditions": {"rev-vdW-DF2": "250 to 275 and 350 to 400 °C", "r²SCAN+rVV10": "250 to 300 and 400 °C", "optB88-vdW": "175 to 275 and 350 to 400 °C", "RPBE": "275 to 400 °C"}}}